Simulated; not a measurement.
{"formula": "CaAl2Ge2", "space_group": "P-3m1", "property": "surface energy and work function", "of": {"face": "(0 0 0 1)", "termination": "Al, with Ge at 0.79 Å beneath it as cut"}, "method": {"name": "r²SCAN on a slab", "program": "dft", "known_error": "In our r²SCAN tests, work functions were 0.2 eV too low on average and up to 0.7 (37 faces of 16 crystals), and five elements' mean surface energies within 21% of measurement; compounds' are untested."}, "notes": ["The surface stress is rough: in our test on one face of a metal, it went from 0.8 to 1.9 N/m with the mesh and the thickness.", "The cut breaks 13.3 Al–Ge (2.62 Å) bonds per nm², besides 19.9 Al–Al (3.02 Å) contacts, for the two new faces together.", "The slab is bare and stoichiometric. A learned potential (PET-OMat) chose its cut and starting positions, from which r²SCAN relaxed it. A reconstruction may have been missed, and no other thickness was tried."], "caution": "The crystal's structure or ground state is in some doubt; see the notes after the results.", "structure": {"cell": {"a": 4.17, "c": 7.148}, "sites": [["Ca", "1a", 0, 0, 0], ["Al", "2d", "1/3", "2/3", 0.3722], ["Ge", "2d", "1/3", "2/3", 0.7386]], "relaxed_in": "r²SCAN", "starting_structure": "a measured one from the Crystallography Open Database", "slab": {"atoms": 10, "thickness_A": 14.3, "surface_cell": {"a": 4.17, "b": 4.17, "gamma": 120.0}}}, "values": {"surface_energy_J_per_m2": 0.85, "work_function_eV": 4.19, "tensile_surface_stress_averaged_over_directions_N_per_m": 0.1, "outer_atoms_move_out_from_slab_middle_A": {"Al": -0.19}}, "ground_state": {"method": "r²SCAN", "program": "dft", "energy_above_hull_meV_per_atom": 0, "magnetic_order": "none"}, "notes_on_the_results": {"notes": ["The slab has a gap of 0.16 eV, at whose middle the Fermi level is taken.", "Another cut of this face gives 1.01 J/m².", "The remaining notes are on the crystal's structure and ground state.", "The ground state's bands, in r²SCAN, touch or overlap only slightly, and that functional can close a real gap."]}, "run_times": {"this_property": ["The learned potential PET-OMat, first guess at the structure, which DFT may not use (5 atoms): 13 s on 4 vCPUs (AMD EPYC).", "The learned potential PET-OMat, screening and relaxations of candidate slabs, 3 runs (at most 112 atoms): from 28 s (1 face) to 2.5 min (12 faces) on 16 vCPUs (AMD EPYC), summing to 3.6 min.", "r²SCAN relaxation in a fixed cell, 5 runs (cell with vacuum): from 7 s (10 atoms, 81 k-points, 4 steps) to 43 s (40 atoms, 30 k-points, 5 steps) on 16 vCPUs (AMD EPYC), summing to 2.2 min.", "r²SCAN single point, 5 runs: from 13 s (10 atoms, 169 k-points, cell with vacuum) to 2.8 min (25 atoms, 91 k-points, cell with vacuum) on 4 vCPUs, summing to 4.9 min.", "r²SCAN single point, 5 runs: from 21 s (10 atoms, 1,040 k-points) to 46 s (20 atoms, 104 k-points, cell with vacuum) on 16 vCPUs (AMD EPYC), summing to 2.8 min.", "r²SCAN single point with band energies (10 atoms, 169 k-points, bands at 16 k-points, cell with vacuum): 21 s on 4 vCPUs (AMD EPYC).", "r²SCAN single point with band energies, 2 runs (cell with vacuum): 29 s (20 atoms, 104 k-points, bands at 26 k-points) and 81 s (40 atoms, 56 k-points, bands at 16 k-points) on 16 vCPUs (AMD EPYC).", "Together these used 3.1 vCPU-hours.", "These runs were for 5 cuts of its faces together."]}}